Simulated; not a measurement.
{"formula": "CeCdBr6", "space_group": "C2/m", "property": "refractive index and optical absorption", "method": {"name": "r²SCAN+rVV10 by independent particles, moved to HSE06's gap, without excitons, local fields, phonons or spin–orbit coupling", "program": "dft", "known_error": "In our tests on 54 crystals with direct gaps over 1.2 eV, it missed the refractive index measured below the gap by 3% on average, while Abbe numbers were about a quarter too high, and absorption near the edge was often only half the measured."}, "notes": ["Local fields would lower the index and the absorption most for light polarised perpendicular to its layers. In our tests on four layered semiconductors, that index less the one within the layers was 0.2 to 0.6 too high, so a large birefringence may be half the real one, and a small one many times too small or of the wrong sign. r²SCAN+rVV10 misplaces the f levels of Ce, so the transitions from or to them are unreliable.", "The onsets share the error of HSE06's gap. In our three tests on gaps that end in an empty f level, HSE06 without spin–orbit coupling lay 0 to 1.1 eV above the measured optical gap.", "Coordinates of k are in the reciprocal axes of the conventional cell.", "The remaining notes are on the crystal's structure and ground state.", "r²SCAN leaves the 4f electron of trivalent Ce at the Fermi level, which can make an insulator a metal. A partly filled 4f shell has several states in r²SCAN, and a calculation can end in one that is up to 0.1 eV per atom above the lowest.", "The gap of a halide in r²SCAN+rVV10 is typically 25 to 35% too narrow, by our tests."], "caution": "Some of these results are doubtful; see the notes after them.", "structure": {"cell": {"a": 6.841, "b": 11.695, "c": 6.841, "beta": 109.22}, "sites": [["Ce", "2a", 0, 0, 0], ["Cd", "2d", 0, 0.5, 0.5], ["Br", "4i", 0.2467, 0, 0.7537], ["Br", "8j", 0.245, 0.3335, 0.7449]], "relaxed_in": "r²SCAN+rVV10", "starting_structure": "a calculated one from the Alexandria database"}, "values": {"refractive_index_at_long_wavelengths": 2.1, "electronic_permittivity": 4.4, "refractive_index_at_589_nm": 2.32, "refractive_index_at_589_nm_by_polarisation": {"along b": 2.23, "at 53° from c": 2.34, "at 33° from a": 2.4}, "birefringence_at_long_wavelengths": 0.098, "birefringence_at_589_nm": 0.171, "abbe_number": null, "onset_of_direct_absorption_at_1_per_μm_eV": 2.47, "onset_above_band_gap_eV": 0.17, "onset_of_direct_absorption_at_10_per_μm_eV": 2.57, "direct_absorption_at_589_nm_per_μm": 0, "efficiency_of_an_ideal_solar_cell_0.5_μm_thick_by_direct_absorption_percent": 12.4}, "ground_state": {"method": "r²SCAN+rVV10", "program": "dft", "energy_above_hull_meV_per_atom": 49, "magnetic_order": "none"}, "notes_on_the_results": {"notes": ["Every transition is moved up by 1.11 eV, which makes the least direct gap 2.31 eV, as in HSE06. That is also its band gap, to within 0.02 eV.", "The transition across r²SCAN+rVV10's least direct gap, at a point near k = (0.37, 1, −0.39), is forbidden or nearly so: its Kane energy 2|p|²/m is under 0.01 eV. No transition at that point up to 3.0 eV higher has a mean Kane energy of 1 eV.", "The polarisations' onsets lie close together: their spread, from where one reaches 1 per μm to where all do, is 0.05 eV.", "Up to 9 eV, the mean ε₂, smoothed by 0.1 eV, has peaks of 3.8 at 2.8 eV, 2.1 at 4.2 eV, 1.7 at 5.1 eV and 6.0 at 6.6 eV.", "The mean index rises by 0.6460 from 656 to 486 nm, for an Abbe number of 2.1, which doesn't count, since the crystal absorbs at or near those wavelengths.", "Sunlight (AM1.5G) offers 8.9 mA/cm² above the band gap of 2.30 eV, of which a film 500 nm thick on a mirror, with no reflection at its front, absorbs 6.8. With only the radiative loss of a perfect absorber with that gap, a film's efficiency would be 12.4%.", "Spin–orbit coupling, which is left out, narrows the least direct gap by 0.19 eV, and may move the onsets by as much.", "The remaining notes are on the crystal's structure and ground state.", "Its Ce comes out tetravalent, with no moment, which is doubtful in a compound without N, O, F or Cl: in our tests Ce was trivalent in all 30 such compounds that had a gap and a measured structure, though most of their formulas ask for that. So the real crystal, if it exists, may have moments on Ce, and then a narrower gap or none, whatever the method's usual error."]}, "run_times": {"this_property": ["HSE06 single point with band energies (8 atoms, 63 k-points, bands at 8 k-points): 3.1 min on 16 vCPUs (Intel Xeon).", "r²SCAN+rVV10 single point with independent-particle optics (8 atoms, 4×4×4 k-mesh, 95 bands, k·p interpolation between the k-points): 59 s on 4 vCPUs (Intel Xeon).", "r²SCAN+rVV10 single point with independent-particle optics (8 atoms, 4×4×4 k-mesh, 1 k-point for the optics, 26 empty bands): 45 s on 4 vCPUs (Intel Xeon).", "Together these used 57 vCPU-minutes."]}}